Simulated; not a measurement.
{"formula": "C4H9B5La2O15", "space_group": "Cc", "property": "effective masses", "method": {"name": "r²SCAN+rVV10 without spin–orbit coupling or phonons, as the bare bands' conductivity masses, averaged over each edge's carriers at 300 K", "program": "The DFT code and BoltzTraP2 26.3.1"}, "notes": ["A carrier's mass is the harmonic mean over directions.", "The distance to the next band is the least at one k-point, among the states within 0.1 eV of the edge.", "A density-of-states mass gives the effective density of states at 300 K, and can lie under the conductivity mass where a band isn't parabolic.", "Values are capped at 50 mₑ. A heavier mass is only rough, and the interpolation's noise can make it far too light.", "Coordinates of k are in the reciprocal axes of the conventional cell.", "The remaining notes are on the crystal's structure and ground state.", "The gap in r²SCAN+rVV10 is typically 20 to 30% too narrow, by our tests."], "caution": "Some of these results are doubtful; see the notes after them.", "structure": {"cell": {"a": 10.651, "b": 19.96, "c": 6.47, "beta": 90.55}, "sites": [["La", "4a", 0.0085, 0.0686, -0.001], ["La", "4a", 0.2356, 0.2667, 0.3295], ["H", "4a", 0.0846, 0.4212, 0.0905], ["H", "4a", 0.1464, 0.5009, 0.0187], ["H", "4a", 0.202, 0.4272, 0.8986], ["H", "4a", 0.2769, 0.051, 0.4747], ["H", "4a", 0.3112, 0.0629, 0.7004], ["H", "4a", 0.39, 0.1493, 0.5185], ["H", "4a", 0.4632, 0.1692, 1.0644], ["H", "4a", 0.4708, 0.0901, 0.9317], ["H", "4a", 0.4613, 0.0932, 0.2047], ["B", "4a", -0.002, 0.2584, 0.0343], ["B", "4a", 0.0042, 0.1938, 0.6928], ["B", "4a", 0.0282, 0.0966, 0.455], ["B", "4a", 0.1767, 0.2725, 0.7978], ["B", "4a", 0.4097, 0.2999, 0.8442], ["C", "4a", 0.1684, 0.4482, 0.0444], ["C", "4a", 0.2726, 0.4419, 0.2002], ["C", "4a", 0.2904, 0.1145, 0.0512], ["C", "4a", 0.4311, 0.1175, 0.0611], ["O", "4a", 0.0016, 0.2458, 0.2533], ["O", "4a", 0.0447, 0.1241, 0.6496], ["O", "4a", 0.0803, 0.0392, 0.3904], ["O", "4a", 0.1113, 0.238, 0.6485], ["O", "4a", 0.1267, 0.2849, 0.9865], ["O", "4a", 0.2223, 0.1557, 0.1487], ["O", "4a", 0.2403, 0.0684, 0.9449], ["O", "4a", 0.2707, 0.3957, 0.3352], ["O", "4a", 0.2896, 0.295, 0.7328], ["O", "4a", 0.3449, 0.068, 0.561], ["O", "4a", 0.3634, 0.483, 0.1957], ["O", "4a", 0.3968, 0.2875, 0.0647], ["O", "4a", 0.4004, 0.1954, 0.4655], ["O", "4a", 0.4525, 0.3697, 0.8143], ["O", "4a", 0.4726, 0.3033, 0.4115]], "relaxed_in": "r²SCAN+rVV10", "starting_structure": "a measured one from the Crystallography Open Database"}, "values": {"electron_mass_mₑ": 14, "electron_masses_by_direction_mₑ": {"along c": 4.6, "along a": "over 50", "along b": "over 50"}, "electron_density_of_states_mass_mₑ": 15, "effective_density_of_conduction_states_at_300_K_per_cm3": 1.5e+21, "conduction_bottom_at": "near k = (0.07, 0.33, 0.43)", "distance_to_the_next_conduction_band_eV": 0.0, "hole_mass_mₑ": 15, "hole_masses_by_direction_mₑ": {"at 19° from the normal to the ab plane": 10, "at 19° from a": 17, "along b": 26}, "hole_density_of_states_mass_mₑ": 8.5, "effective_density_of_valence_states_at_300_K_per_cm3": 6.2e+20, "valence_top_at": "Γ", "distance_to_the_next_valence_band_eV": 0.0}, "ground_state": {"method": "r²SCAN+rVV10", "program": "dft", "energy_above_hull_meV_per_atom": 41, "magnetic_order": "none"}, "notes_on_the_results": {"notes": ["Electrons, whose edge lies at a point near k = (0.07, 0.33, 0.43): 4.64 mₑ along c, 250 along a and over 3800 along b, with a harmonic mean of 13.7. Their density-of-states mass, with all bands and valleys, is 15.4 mₑ. At the edge's own wavevector, the next band lies 0.02 eV higher. Among the states within 0.1 eV of the edge, that vertical distance falls to zero.", "HSE06 puts the conduction bottom at zone-boundary point k = (0, 1, 0.5), so the electrons' masses may differ from these."], "on_the_method": {"known_error": "We have no test on bands as narrow as its electrons' and holes', whose masses depend strongly on the functional, and whose real carriers often hop as small polarons."}}, "run_times": {"this_property": ["r²SCAN+rVV10 single point with band energies, 6 runs (70 atoms, 16 k-points): from 13 s (bands at 2 k-points) to 3.1 min (bands at 320 k-points) on 16 vCPUs (AMD EPYC), summing to 9.9 min.", "BoltzTraP2, band interpolation and Boltzmann transport (70 atoms, 27 bands, 257 irreducible k-points): 7 s on 4 vCPUs (AMD EPYC).", "Together these used 2.6 vCPU-hours."]}}